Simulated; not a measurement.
{"formula": "La3ZrSb5", "space_group": "P6_3/mcm", "property": "phonon spectrum", "method": {"name": "harmonic phonons by finite displacements in r²SCAN+rVV10", "program": "The DFT code for the forces and phonopy 4.13 for the interpolation, with our own scripts for the force constants and sums", "known_error": "In our tests on crystals that r²SCAN makes metals without moments, the entropy at 298 K was typically 2% from the measured one and at worst 13% too low (13 crystals), the highest optical frequency at Γ, without any longitudinal shift, typically 4% and at worst 14% (14), and the zone's boundary wasn't tested."}, "notes": ["The force constants are from frozen waves at 4 distinct wavevectors, on a superlattice that is at least 12 Å across.", "The electrons are smeared by 0.15 eV, which weakens any anomaly that comes from the Fermi surface.", "The sums over the modes are given whether or not the crystal survives to each temperature, and leave out anharmonicity, thermal expansion and the electrons' part.", "The k-points can move a metal's low modes far: in our tests a denser mesh raised one by half in one metal, and made a large imaginary one real in another.", "An instability that the Fermi surface causes between the calculated wavevectors could be missed, as could a weak one to a uniform strain.", "The Debye temperature is that of a Debye spectrum with the same mean frequency, and can lie far from the usual one, which rests on the sound waves.", "The dispersion's lines are in the reciprocal axes of the conventional cell, and run from Γ up to the wave that doubles the primitive cell. A point with * is interpolated, which is least sure for the lowest branches, and can make a real mode imaginary.", "The values leave out spin–orbit coupling."], "values": {"has_imaginary_modes": false, "highest_frequency_cm-1": 224, "optical_frequencies_at_gamma_cm-1": [30, 67, 67, 70, 70, 76, 76, 77, 78, 78, 78, 83, 83, 86, 86, 96, 101, 102, 102, 104, 104, 104, 105, 105, 105, 115, 115, 116, 118, 118, 125, 125, 130, 130, 130, 132, 134, 134, 141, 141, 142, 142, 142, 144, 144, 144, 176, 176, 192, 192, 224], "frequencies_at_zone_boundary_cm-1": {"M": [37, 42, 43, 47, 54, 56, 60, 67, 67, 72, 72, 76, 80, 85, 86, 89, 89, 90, 91, 93, 97, 103, 103, 104, 105, 108, 108, 112, 113, 114, 117, 119, 119, 120, 123, 123, 123, 128, 130, 136, 138, 138, 139, 139, 141, 143, 145, 146, 147, 176, 178, 192, 193, 223], "A": [51, 51, 51, 51, 62, 62, 78, 78, 78, 78, 85, 85, 88, 88, 88, 88, 93, 93, 93, 93, 95, 95, 104, 104, 109, 109, 109, 109, 109, 109, 118, 118, 118, 118, 118, 118, 130, 130, 130, 130, 136, 136, 144, 144, 145, 145, 145, 145, 171, 171, 184, 184, 184, 184], "L": [55, 55, 60, 60, 62, 62, 71, 71, 80, 80, 83, 83, 85, 85, 85, 85, 93, 93, 98, 98, 103, 103, 106, 106, 106, 106, 111, 111, 114, 114, 115, 115, 116, 116, 124, 124, 124, 124, 130, 130, 133, 133, 142, 142, 143, 143, 146, 146, 171, 171, 183, 183, 184, 184]}, "dispersion_cm-1": {"(ζ, 0, 0)": {"ζ = 0": [0, 0, 0, 30, 67, 67, 70, 70, 76, 76, 77, 78, 78, 78, 83, 83, 86, 86, 96, 101, 102, 102, 104, 104, 104, 105, 105, 105, 115, 115, 116, 118, 118, 125, 125, 130, 130, 130, 132, 134, 134, 141, 141, 142, 142, 142, 144, 144, 144, 177, 177, 192, 192, 224], "ζ = 1/4*": [22, 23, 39, 39, 58, 62, 62, 67, 70, 71, 71, 77, 79, 82, 87, 89, 93, 93, 96, 96, 99, 101, 103, 104, 104, 106, 107, 108, 110, 115, 115, 116, 117, 126, 126, 126, 129, 130, 131, 132, 135, 139, 139, 140, 142, 143, 145, 145, 145, 176, 177, 192, 192, 223], "ζ = 1/2": [37, 42, 43, 47, 54, 56, 60, 67, 67, 72, 72, 76, 80, 85, 86, 89, 89, 90, 91, 93, 97, 103, 103, 104, 105, 108, 108, 112, 113, 114, 117, 119, 119, 120, 123, 123, 123, 128, 130, 136, 138, 138, 139, 139, 141, 143, 145, 146, 147, 176, 178, 192, 193, 223]}, "(ζ, ζ, 0)": {"ζ = 0": [0, 0, 0, 30, 67, 67, 70, 70, 76, 76, 77, 78, 78, 78, 83, 83, 86, 86, 96, 101, 102, 102, 104, 104, 104, 105, 105, 105, 115, 115, 116, 118, 118, 125, 125, 130, 130, 130, 132, 134, 134, 141, 141, 142, 142, 142, 144, 144, 144, 177, 177, 192, 192, 224], "ζ = 1/3*": [40, 48, 48, 48, 52, 52, 56, 56, 67, 77, 78, 78, 88, 88, 88, 88, 89, 89, 90, 90, 91, 99, 101, 101, 104, 106, 109, 116, 116, 116, 116, 116, 119, 119, 119, 125, 125, 132, 132, 135, 135, 135, 141, 141, 141, 141, 144, 144, 148, 177, 177, 193, 193, 223], "ζ = 1/2": [37, 42, 43, 47, 54, 56, 60, 67, 67, 72, 72, 76, 80, 85, 86, 89, 89, 90, 91, 93, 97, 103, 103, 104, 105, 108, 108, 112, 113, 114, 117, 119, 119, 120, 123, 123, 123, 128, 130, 136, 138, 138, 139, 139, 141, 143, 145, 146, 147, 176, 178, 192, 193, 223]}, "(0, 0, ζ)": {"ζ = 0": [0, 0, 0, 30, 67, 67, 70, 70, 76, 76, 77, 78, 78, 78, 83, 83, 86, 86, 96, 101, 102, 102, 104, 104, 104, 105, 105, 105, 115, 115, 116, 118, 118, 125, 125, 130, 130, 130, 132, 134, 134, 141, 141, 142, 142, 142, 144, 144, 144, 177, 177, 192, 192, 224], "ζ = 1/4*": [28, 28, 44, 51, 65, 65, 69, 69, 73, 79, 79, 81, 81, 82, 86, 89, 89, 94, 97, 97, 98, 98, 100, 104, 106, 106, 107, 110, 114, 114, 114, 120, 120, 124, 124, 126, 129, 129, 131, 131, 133, 137, 142, 143, 143, 143, 144, 144, 150, 179, 179, 189, 189, 206], "ζ = 1/2": [51, 51, 51, 51, 62, 62, 78, 78, 78, 78, 85, 85, 88, 88, 88, 88, 93, 93, 93, 93, 95, 95, 104, 104, 109, 109, 109, 109, 109, 109, 118, 118, 118, 118, 118, 118, 130, 130, 130, 130, 136, 136, 144, 144, 145, 145, 145, 145, 171, 171, 184, 184, 184, 184]}}, "density_of_states": {"bin_width_cm-1": 20, "percent_of_modes": [0, 1, 8, 12, 18, 23, 18, 11, 3, 6, 1, 0]}, "mean_frequency_cm-1": 111, "mean_frequency_by_element_cm-1": {"La": 101, "Zr": 155, "Sb": 108}, "debye_temperature_of_the_mean_frequency_K": 213, "widest_gap_cm-1": 0, "zero_point_energy_meV_per_atom": 20.6, "vibrational_free_energy_meV_per_atom": {"50 K": 20, "100 K": 13, "200 K": -13, "298 K": -52, "600 K": -215, "1000 K": -491}, "vibrational_entropy_J_per_K_mol_atoms": {"50 K": 6.2, "100 K": 17.6, "200 K": 32.9, "298 K": 42.5, "600 K": 59.7, "1000 K": 72.4}, "isochoric_heat_capacity_J_per_K_mol_atoms": {"50 K": 11.9, "100 K": 20.0, "200 K": 23.5, "298 K": 24.3, "600 K": 24.8, "1000 K": 24.9}, "isochoric_specific_heat_at_298_K_J_per_g_K": 0.196, "mean_on_site_force_constant_N_per_m": {"La": 91, "Zr": 141, "Sb": 92}, "rms_displacement_along_one_axis_at_298_K_Å": {"La": 0.09, "Zr": 0.079, "Sb": 0.088}, "rms_displacement_along_one_axis_at_0_K_Å": {"La": 0.037, "Zr": 0.037, "Sb": 0.038}, "rms_displacement_by_axis_at_298_K_Å": {"La": {"c": 0.086, "perpendicular to c": 0.092}, "Zr": {"c": 0.077, "perpendicular to c": 0.08}, "Sb": {"c": 0.091, "perpendicular to c": 0.087}}}, "measured": ["Measured: Debye temperature 233 K (calorimetric, relaxation calorimetry)."], "structure": {"cell": {"a": 9.634, "c": 6.373}, "sites": [["La", "6g", 0.3829, 0, 0.25], ["Zr", "2b", 0, 0, 0], ["Sb", "4d", "1/3", "2/3", 0], ["Sb", "6g", 0.7414, 0, 0.25]], "relaxed_in": "r²SCAN+rVV10", "starting_structure": "a calculated one from the Materials Project"}, "ground_state": {"method": "r²SCAN+rVV10", "program": "dft", "energy_above_hull_meV_per_atom": 0, "magnetic_order": "none"}, "notes_on_the_results": {"notes": ["The zone's boundary is listed only where a wave doubles the cell. The softest mode there has 52% of its kinetic energy on Sb, 37% on La and 11% on Zr, and moves the atoms mostly perpendicular to c.", "The spectrum has no gap wider than 6 cm⁻¹."]}, "run_times": {"this_property": ["r²SCAN+rVV10 single point, 32 runs: from 23 s (18 atoms, 288 k-points) to 4.8 min (36 atoms, 144 k-points) on 16 vCPUs (AMD EPYC), summing to 1.7 h.", "phonopy, phonon spectrum and thermal properties from given force constants (18 atoms): 2 s on 4 vCPUs (AMD EPYC).", "phonopy, phonon density of states from given force constants (18 atoms): 2 s on 4 vCPUs (AMD EPYC).", "phonopy, phonon dispersion from given force constants (18 atoms): 3 s on 4 vCPUs (AMD EPYC).", "Together these used 27 vCPU-hours."]}}